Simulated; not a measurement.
{"formula": "Sr2AgFe2N3", "space_group": "C2/c", "property": "refractive index and optical absorption", "method": {"name": "r²SCAN by independent particles, moved to HSE06's gap, without excitons, local fields, phonons or spin–orbit coupling", "program": "dft", "known_error": "We have no test on magnets, and in our tests on 54 other crystals with direct gaps over 1.2 eV, it missed the refractive index measured below the gap by 3% on average."}, "notes": ["HSE06 can open a false gap in a magnetic chalcogenide, pnictide or intermetallic compound of V, Cr, Fe, Co or Ni that is really a metal, or make a real gap far too wide: in one of our tests three times the measured one.", "The onsets share the error of HSE06's gap. In our tests on 44 magnetic insulators of 3d metals, HSE06 missed the measured gap, mostly an edge of absorption, by 0.7 eV on average, and was usually too wide.", "The remaining notes are on the crystal's structure and ground state.", "r²SCAN can choose the wrong magnetic order, or give one to a crystal that really has none.", "r²SCAN puts the magnetic metals Cr, Fe and Co too low in energy beside many of their compounds, so this crystal's energy above the hull may be too high."], "caution": "Some of these results are doubtful; see the notes after them.", "values": {"refractive_index_at_long_wavelengths": 2.99, "electronic_permittivity": 8.93, "refractive_index_at_589_nm": 3.51, "refractive_index_at_589_nm_by_polarisation": {"at 10° from b": 2.85, "at 15° from a": 3.69, "at 13° from c": 3.93}, "birefringence_at_long_wavelengths": 0.314, "birefringence_at_589_nm": 1.08, "abbe_number": null, "onset_of_direct_absorption_at_1_per_μm_eV": 1.52, "onset_above_band_gap_eV": 0.2, "onset_of_direct_absorption_at_10_per_μm_eV": 1.97, "direct_absorption_at_589_nm_per_μm": 14, "efficiency_of_an_ideal_solar_cell_0.5_μm_thick_by_direct_absorption_percent": 27.0}, "structure": {"cell": {"a": 6.74, "b": 11.357, "c": 6.721, "beta": 90.94}, "sites": [["Ag", "4e", 0, 0.1829, 0.25], ["Sr", "8f", 0.2515, 0.4326, 0.102], ["Fe", "8f", 0.1287, 0.297, 0.6069], ["N", "4e", 0, 0.5868, 0.25], ["N", "8f", 0.15, 0.136, 0.5338]], "relaxed_in": "r²SCAN", "starting_structure": "a calculated one from the Open Quantum Materials Database"}, "ground_state": {"method": "r²SCAN", "program": "dft", "energy_above_hull_meV_per_atom": 18, "magnetic_order": "antiferromagnetic"}, "notes_on_the_results": {"notes": ["Every transition is moved up by 0.79 eV, which makes the least direct gap 1.46 eV, as in HSE06. The band gap in HSE06 is 1.32 eV, and without phonons nothing is absorbed between the two.", "The transition across r²SCAN's least direct gap is weak: its Kane energy 2|p|²/m is 0.03 eV, as a mean over polarisations. The first transition at that point whose mean Kane energy is 1 eV or more lies 1.22 eV higher.", "Some polarisation reaches 1 per μm at 1.47 eV, and at 1.62 eV all of them do, a spread of 0.15 eV. The first polarisation lies at 7° from b and the last at 24° from c, 90° apart.", "Up to 8 eV, the mean ε₂, smoothed by 0.1 eV, has peaks of 10 at 3.0 eV, 9.2 at 4.2 eV and 5.7 at 6.1 eV.", "Light of 589 nm lies above the direct gap, so the index there is the real part of a complex one, which we haven't tested and which can change fast with the wavelength. The mean index rises by 0.0449 from 656 to 486 nm, for an Abbe number of 55.9, which doesn't count, since the crystal absorbs at or near those wavelengths.", "Sunlight (AM1.5G) offers 35.5 mA/cm² above the band gap of 1.32 eV, of which a film 500 nm thick on a mirror, with no reflection at its front, absorbs 28.8 by direct transitions. With only the radiative loss of a perfect absorber with that gap, a film's efficiency would be 27.0%. That is as uncertain as the absorption near the edge.", "The shift exceeds the gap that it corrects, so the strength of the absorption near the edge is uncertain. Where that absorption is strong, the index is uncertain too, even at long wavelengths. In a magnet one shift for all transitions is crude, and those within an ion's own shell, which colour many such crystals, are missing.", "The remaining notes are on the crystal's structure and ground state.", "Without a U, the gap in r²SCAN of a compound with moments on an open d shell can be several times too narrow."]}, "run_times": {"this_property": ["HSE06 single point with band energies (32 atoms, 18 k-points, bands at 10 k-points, spin-polarised): 64 s on 32 vCPUs (AMD EPYC).", "r²SCAN single point with independent-particle optics (32 atoms, 72 k-points, 36-point k-mesh for the optics, 357 bands, k·p interpolation between the k-points, spin-polarised): 2.8 min on 16 vCPUs (AMD EPYC).", "r²SCAN single point with independent-particle optics (32 atoms, 72 k-points, 1 k-point for the optics, 123 empty bands, spin-polarised): 92 s on 16 vCPUs (AMD EPYC).", "Together these used 1.7 vCPU-hours."]}}